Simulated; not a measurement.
{"formula": "W2B", "space_group": "I4/mcm", "property": "plasma frequency and Fermi velocity", "method": {"name": "r²SCAN", "program": "The DFT code and BoltzTraP2 26.3.1", "known_error": "In our tests on 28 metals, its plasma frequencies missed the measured ones by 13% in the median and were mostly too high, most of all in the magnets Fe and FeSn, at 1.7 and 2.6 times the measured."}, "notes": ["BoltzTraP2 interpolated the bands from 1639 irreducible k-points. The sums over the Fermi surface are at 300 K, without spin–orbit coupling. The plasma frequency is Drude's, unscreened. All electrons are taken to have one mean free path λ, which isn't calculated. Correlations that make electrons heavier are left out."], "values": {"plasma_frequency_eV": 6.07, "rms_fermi_velocity_1e5_m_per_s": 5.74, "resistivity_times_mean_free_path_1e-16_ohm_m2": 8.52, "lowest_plasma_frequency_eV": 5.85, "highest_plasma_frequency_eV": 6.48, "resistivity_times_mean_free_path_along_best_axis_1e-16_ohm_m2": 7.59, "resistivity_times_mean_free_path_along_worst_axis_1e-16_ohm_m2": 9.08}, "structure": {"cell": {"a": 5.561, "c": 4.758}, "sites": [["W", "8h", 0.1699, 0.6699, 0], ["B", "4a", 0, 0, 0.25]], "relaxed_in": "r²SCAN", "starting_structure": "a measured one from the Crystallography Open Database"}, "ground_state": {"method": "r²SCAN", "program": "dft", "energy_above_hull_meV_per_atom": 0, "magnetic_order": "none"}, "notes_on_the_results": {"notes": ["The plasma frequency is 5.85 eV in the ab plane and 6.48 along c, with a root mean square of 6.07.", "The resistivity times λ is 9.08 × 10⁻¹⁶ Ω m² in the ab plane and 7.59 along c, with a harmonic mean of 8.52."]}, "run_times": {"this_property": ["r²SCAN single point with band energies, 5 runs (6 atoms, 576 k-points): from 10 s (bands at 102 k-points) to 22 s (bands at 320 k-points) on 4 vCPUs (Intel Xeon), summing to 79 s.", "r²SCAN single point with band energies, 2 runs (6 atoms, 576 k-points): 6 s (bands at 641 k-points) and 19 s (bands at 1,639 k-points) on 16 vCPUs.", "BoltzTraP2, band interpolation and Boltzmann transport, 4 runs (6 atoms, 4 bands): from 15 s (102 irreducible k-points) to 34 s (1,639 irreducible k-points) on 4 vCPUs (AMD EPYC), summing to 81 s.", "Together these used 17 vCPU-minutes."]}}